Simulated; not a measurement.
{"formula": "RuS2", "space_group": "Pa-3", "property": "relaxed structure and ground state", "method": {"name": "BEEF-vdW", "program": "VASP 6.6.1", "in_general": "The crystal is relaxed with density functional theory in VASP, a plane-wave PAW code, using BEEF-vdW, a nonlocal van der Waals functional that was trained on molecules, solids and surfaces, with spin. DFT starts from a learned potential's guess (PET-MAD or PET-OMat) where that lies near the starting structure, and from the starting structure too where the guess goes far. A few collinear magnetic orders are tried wherever a moment survives, and the relaxation keeps the starting symmetry unless such an order lowers it. All this is at 0 K, for perfectly ordered crystals, without zero-point energy, spin–orbit coupling or a Hubbard U. VASP gives the energies, forces and stresses, and our own optimiser moves the atoms and the cell, with the stress corrected for the finite cutoff."}, "structure": {"cell": {"a": 5.678}, "sites": [["Ru", "4a", 0, 0, 0], ["S", "8c", 0.3877, 0.3877, 0.3877]], "relaxed_in": "BEEF-vdW", "starting_structure": "a measured one from the Crystallography Open Database", "before_relaxation": {"space_group": "Pa-3", "cell": {"a": 5.611}, "sites": [["Ru", "4a", 0, 0, 0], ["S", "8c", 0.3883, 0.3883, 0.3883]]}}, "values": {"volume_Å3_per_atom": 15.26, "density_g_per_cm3": 5.99, "formation_energy_eV_per_atom": -0.507, "band_gap_eV": 0.75, "least_direct_gap_eV": 0.98, "magnetic_order": "none"}, "measured": ["Measured at an unlisted temperature: a = 5.611 Å (Lutz et al., Acta Crystallographica C, 1990; COD 9016356). The relaxed volume is 3.6% larger. In the measured cell, the relaxed fractional coordinates put every atom within 0.01 Å of its measured place."], "notes_on_the_results": {"notes": ["Relaxed RuS₂: space group Pa-3, 12 atoms in the primitive cell, 15.26 Å³ per atom, 5.99 g/cm³", "Neighbours: Ru has 6 S at 2.38 Å [RuS₆ octahedron, angles 86 to 94°]. S has 1 S at 2.21 Å and 3 Ru at 2.38 Å.", "Formation energy: −0.507 eV per atom, from hcp Ru (space group P6_3/mmc) and orthorhombic S₈ (space group Fddd).", "Magnetism: no moments survive from a start with parallel spins.", "Band gap (BEEF-vdW): 0.75 eV, indirect, from a point near k = (0.45, 0, 0) to Γ. The least direct gap is 0.98 eV, at Γ. Here k is in the reciprocal axes of the conventional cell."]}, "run_times": {"this_calculation": ["VASP, BEEF-vdW single point, 3 runs (12 atoms): from 30 s (32 k-points, spin-polarised, light settings) to 59 s (108 k-points) on 16 vCPUs (AMD EPYC), summing to 2.1 min.", "The learned potential PET-OMat, finite-difference Hessian to precondition DFT's relaxation (12 atoms): 10 s on 4 vCPUs (AMD EPYC).", "VASP, BEEF-vdW relaxation (12 atoms, 54 k-points, 3 steps): 65 s on 16 vCPUs (AMD EPYC).", "VASP, BEEF-vdW single point with band energies (12 atoms, 108 k-points, bands at 79 k-points): 89 s on 16 vCPUs (AMD EPYC).", "Together these used 75 vCPU-minutes."]}}